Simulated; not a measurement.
{"formula": "V6O13", "space_group": "C2/m", "property": "relaxed structure and ground state", "method": {"name": "PBE+U (U = 2.4 eV on V)", "program": "dft", "in_general": "The crystal is relaxed with density functional theory in a plane-wave PAW code, using PBE+U, with spin. That is PBE, a GGA functional, with Dudarev's U of 2.4 eV on V, 2.8 eV on Cr, 3.9 eV on Mn, 3.5 eV on Fe, 3.32 eV on Co, 6.2 eV on Ni, 4.38 eV on Mo and 6.2 eV on W. DFT starts from a learned potential's guess (PET-MAD or PET-OMat) where that lies near the starting structure, and from the starting structure too where the guess goes far. A few collinear magnetic orders are tried wherever a moment survives, and the relaxation keeps the starting symmetry unless such an order, or an order of the orbitals, lowers it. All this is at 0 K, for perfectly ordered crystals, without zero-point energy, spin–orbit coupling or long-range dispersion forces. Each U acts on the metal's d orbitals, made orthogonal to its neighbours' orbitals. The values are those that Wang et al. use (2021, Sci. Rep. 11, 15496), but we refitted V's, Cr's and Fe's to measured enthalpies, since theirs act on other orbitals and are too strong on these. With a U the d electrons can settle in several states. So where a magnetic ion's electrons have a choice of orbitals, or a magnet has little or no gap, the DFT code searches for the lowest state within the cell. Where its orbitals have less symmetry than the crystal, the atoms are free to follow.", "caveats": ["The reference energies of O₂, F₂, Cl₂ and each metal with a U, and most values of U, were fitted to measured formation enthalpies, which may have included this crystal's."]}, "caution": "Some of these results are doubtful; see the notes after them.", "values": {"volume_Å3_per_atom": 11.82, "density_g_per_cm3": 3.8, "formation_energy_eV_per_atom": -2.411, "band_gap_eV": 0.0, "magnetic_order": "ferromagnetic", "net_spin_moment_μB_per_formula_unit": 4.0, "largest_atomic_spin_moment_μB": 0.82}, "structure": {"cell": {"a": 12.052, "b": 3.695, "c": 10.273, "beta": 100.87}, "sites": [["V", "4i", 0.0864, 0, 0.6404], ["V", "4i", 0.1473, 0, 0.0032], ["V", "4i", 0.2134, 0, 0.3637], ["O", "2a", 0, 0, 0], ["O", "4i", 0.0594, 0, 0.4051], ["O", "4i", 0.1131, 0, 0.8042], ["O", "4i", 0.1769, 0, 0.199], ["O", "4i", 0.2466, 0, 0.5905], ["O", "4i", 0.3193, 0, 0.9988], ["O", "4i", 0.3805, 0, 0.3835]], "relaxed_in": "PBE+U (U = 2.4 eV on V)", "starting_structure": "a measured one from the Crystallography Open Database", "before_relaxation": {"space_group": "C2/m", "cell": {"a": 11.922, "b": 3.68, "c": 10.138, "beta": 100.87}, "sites": [["V", "4i", 0.0874, 0, 0.6369], ["V", "4i", 0.1482, 0, 0.0004], ["V", "4i", 0.2132, 0, 0.3651], ["O", "2a", 0, 0, 0], ["O", "4i", 0.0626, 0, 0.4086], ["O", "4i", 0.114, 0, 0.8031], ["O", "4i", 0.1782, 0, 0.2006], ["O", "4i", 0.251, 0, 0.5923], ["O", "4i", 0.3212, 0, 0.9948], ["O", "4i", 0.3819, 0, 0.3878]]}}, "measured": ["Measured at an unlisted temperature: a = 11.922 Å, b = 3.680 Å, c = 10.138 Å and β = 100.87° (Dernier, Materials Research Bulletin 9, 955, 1974; COD 1542187). The relaxed volume is 2.9% larger. In the measured cell, the relaxed fractional coordinates put every atom within 0.06 Å of its measured place."], "notes_on_the_results": {"notes": ["Relaxed V₆O₁₃: space group C2/m, 19 atoms in the primitive cell, 11.82 Å³ per atom, 3.80 g/cm³", "Neighbours: V1 has 6 O (5 at 1.65 to 2.09 and 1 at 2.38 Å) [VO₆ octahedron, uneven bonds, angles 73 to 106°]. V2 has 6 O at 1.77 to 2.08 Å [VO₆ octahedron, uneven bonds, angles 78 to 102°]. V3 has 6 O (1 at 1.67, 4 at 1.94 to 1.99 and 1 at 2.29 Å) [VO₆ octahedron, uneven bonds, angles 76 to 105°]. O1 has 2 V at 1.77 Å (180° apart). O2 has 3 V (1 at 1.73, 1 at 1.98 and 1 at 2.38 Å, the nearest two 152° apart). O3 and O4 have 2 V (1 at 1.65 to 1.67 and 1 at 1.98 to 2.01 Å) (175 to 179° apart). O5 has 4 V (2 at 1.94, 1 at 2.09 and 1 at 2.29 Å). O6 and O7 have 3 V at 1.89 to 2.08 Å. The shortest V–V distance is 3.05 Å.", "Formation energy: −2.411 eV per atom, from V's fitted energy and O₂'s fitted energy.", "Magnetism: undecided, since the lowest states are too close to rank with confidence. One has opposed spins and no net moment, and the results here are for another, which is ferromagnetic, with a net moment of 4.00 μB per formula unit (μ₀M = 0.208 T). The pairs that O bridges at over 140° are V–O–V at 3.54 to 3.70 Å (144 to 180°). The moments within atomic spheres, whose radii are about 0.4 of each atom's shortest bond and so grow with it, are V1 0.20, V2 0.82, V3 0.72, O1 −0.19, O2 −0.07, O3 −0.05, O4 −0.10, O6 −0.13 μB.", "This is the lowest state found from 39 collinear starts. On the structure relaxed from parallel spins, rougher runs with fewer k-points give the states these energies in meV per magnetic atom, by the share of pairs that are opposed: parallel, 0; none of V2–V2 at 3.10 Å, all of V3–V3 at 3.33 Å, none of V2–V2 at 3.54 Å, none of V2–V3 at 3.64 Å and none of V2–V2 at 3.70 Å, +0.6; none of V2–V2 at 3.10 Å, all of V3–V3 at 3.33 Å, none of V2–V2 at 3.54 Å, all of V2–V3 at 3.64 Å and none of V2–V2 at 3.70 Å, +16.7; half of V2–V2 at 3.10 Å, half of V3–V3 at 3.33 Å, all of V2–V2 at 3.54 Å, all of V2–V3 at 3.64 Å and all of V2–V2 at 3.70 Å, +85. With the full k-points, and relaxed only where that promised a gain, the best other state lies 0.7 meV per magnetic atom higher. The list leaves out further states, from +16.7 up. The atoms that count as magnetic here are 2/3 of the V.", "Occupations of the d shells' natural orbitals, out of 1 for each spin, with U = 2.4 eV on V: V1, majority 0.38, 0.36, 0.35, 0.34, 0.33 and minority 0.34, 0.33, 0.29, 0.27, 0.22; V2, majority 0.68, 0.66, 0.33, 0.29, 0.22 and minority 0.30, 0.26, 0.18, 0.13 × 2; V3, majority 0.92, 0.34, 0.31 × 2, 0.28 and minority 0.30, 0.26, 0.22, 0.21, 0.09.", "These electrons may settle in several states, and this is the lowest that a search found in this cell.", "Band gap (PBE+U): none, so it is a metal. Its electrons could fill whole bands, but these overlap the next by at least 0.80 eV. The density of states at the Fermi level, averaged over about 0.1 eV, is 0.08 per eV per atom. Its spin polarisation is 100%, in favour of the majority spin. It is a half-metal: the minority spin has a gap of 2.50 eV, with the Fermi level 1.46 eV above the gap's lower edge."]}, "run_times": {"this_calculation": ["PBE+U single point, 18 runs (19 atoms): from 9 s (24 k-points, spin-polarised, light settings) to 1.9 min (96 k-points, spin-polarised, light settings) on 4 vCPUs, summing to 8.9 min.", "PBE+U single point, 32 runs (spin-polarised): from 7 s to 1.9 min (both of those: 38 atoms, 48 k-points, light settings) on 16 vCPUs, summing to 18 min.", "PBE+U search for the lowest filling of the orbitals, 2 runs (19 atoms, 15 k-points, spin-polarised, light settings): 9 to 12 s each on 4 vCPUs.", "PBE+U relaxation, 3 runs (spin-polarised): from 17 s (19 atoms, 180 k-points, 6 steps) to 1.7 min (76 atoms, 24 k-points, 9 steps) on 16 vCPUs (AMD EPYC), summing to 2.5 min.", "PBE+U single point, 3 runs (spin-polarised, light settings): from 16 s (38 atoms, 48 k-points) to 8.5 min (76 atoms, 24 k-points) on 16 vCPUs (AMD EPYC), summing to 9.2 min.", "PBE+U relaxation (38 atoms, 60 k-points, spin-polarised, 12 steps): 4.3 min on 16 vCPUs (AMD EPYC).", "PBE+U single point with band energies, 2 runs (19 atoms, 640 k-points, spin-polarised): 34 s (bands at 37 k-points) and 40 s (bands at 283 k-points) on 16 vCPUs (AMD EPYC).", "Together these used 9.9 vCPU-hours."]}}